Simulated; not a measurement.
{"formula": "CaMgIn2", "space_group": "Fm-3m", "property": "lattice thermal conductivity", "of": {"temperature_K": 600}, "method": {"name": "the phonons' Boltzmann equation with three-phonon, four-phonon and isotope scattering but none by electrons, and wave-like tunnelling between branches, on forces from r²SCAN", "program": "The DFT code, phono3py 4.13 and FourPhonon 1.3, with our own scripts for the force constants", "known_error": "In our tests near 300 K, some in PBEsol, crystals that were too anharmonic for this method or had imaginary modes came out at 0.3 to 4 times the measured value."}, "notes": ["Ca and Mg are ordered here on sites with like surroundings, over which a real sample may mix them at random. The conductivity is the ordered model's. Scattering by disorder is left out, so the disordered alloy's may be several times lower, above all where it mixes unlike masses.", "In r²SCAN the crystal has no gap, or one of under 0.1 eV. Heat that electrons carry, which is most of a good metal's, is left out, and so is their scattering of phonons. In our test, InAs, InSb and black phosphorus, whose calculated gaps are under 0.1 eV, came within 13% of their measured conductivities. Cu, TiC and θ-TaN came within 15% of the lattice's part in published calculations that have that scattering, but W was 4 times as high. Al was about 2 to 3.5 times as high as published even without it. TiN, HfN, TaC and NbC, which were checked for their high values, were 4 to 9 times as high as published lattice parts.", "The supercells' electrons are smeared by 0.2 eV, which weakens any anomaly that comes from the Fermi surface.", "Wavevectors q are in the reciprocal axes of the conventional cell."], "caution": "Some of these results are doubtful; see the notes after them.", "structure": {"cell": {"a": 7.384}, "sites": [["Ca", "4a", 0, 0, 0], ["Mg", "4b", 0.5, 0.5, 0.5], ["In", "8c", 0.25, 0.25, 0.25]], "relaxed_in": "r²SCAN", "starting_structure": "a calculated one from the Alexandria database"}, "values": {"conductivity_W_per_m_K": null}, "ground_state": {"method": "r²SCAN", "program": "dft", "energy_above_hull_meV_per_atom": 70, "magnetic_order": "none"}, "notes_on_the_results": {"notes": ["The conductivity isn't settled, since in displacements as large as thermal motion's at 600 K the cubic forces are 31.0% of the harmonic ones, and we trust force constants of the lattice at rest only up to 30%. The fitted force constants give no imaginary phonon.", "Its phonons' widths are on average 9.1% of their frequencies, where we trust this perturbation theory only up to 8%. Without four-phonon scattering, whose calculated rates are unsure once they are so high, the mean width would be 6.0%. The solution itself came to 0.69 W/(m K), as a mean over directions. That and the figures below may be far off, and count as no values. In our tests, crystals that were too anharmonic mostly came out at 0.4 to 0.9 times their measured conductivities, but CuI at 4 times. The force constants were fitted to the forces in 72 randomly displaced supercells, without the long-range forces of Born charges, which need a gap.", "The heat capacity is 1.63 MJ/(m³ K). In displacements as large as classical thermal motion's, the cubic forces are 31% of the harmonic ones. The strongest bonds set that figure, which says little of a loosely held atom. Over all the modes, most of which carry little heat, the phonons' widths are on average 9.1% of their frequencies, and would be 6.0% without four-phonon scattering. Four-phonon collisions make 31% of the scattering of those that carry the heat.", "Half of the heat is carried by phonons below 47 cm⁻¹, and nine tenths below 85, in a spectrum that reaches 205 and whose widest gap runs from 92 to 148. Half is carried by free paths of over 3.0 nm, in modes that hold 2.6% of the heat capacity. Half is carried by phonons that are faster than 1.6 km/s, and half by those that live longer than 1.8 ps. These medians follow whichever modes still carry the heat, so more scattering can raise them.", "By frequency, in steps of 20 cm⁻¹ from zero, the shares of the heat are 13, 31, 24, 16, 8, 0, 0, 1 and 3%, with 3% above 180. By branch, counted from the lowest at each wavevector, the first 6 carry 20, 23, 37, 5, 6 and 2%, and the other 6 together 7%.", "These are the 8 modes with the largest shares of the heat on this mesh of 3,375 wavevectors, each with its number of equivalent wavevectors, its frequency, speed and lifetime, and their joint share: branch 3 at q = (1/15, 1/15, 1/15), ×8, 20 cm⁻¹, 3.8 km/s, 9.3 ps, 4.5%; branch 3 at q = (2/15, 0, 0), ×6, 20 cm⁻¹, 3.2 km/s, 15 ps, 3.6%; branch 3 at q = (1/5, 1/15, 1/15), ×24, 36 cm⁻¹, 3.5 km/s, 3.2 ps, 2.9%; branch 1 at q = (1/5, 1/15, 1/15), ×24, 17 cm⁻¹, 2.1 km/s, 5.9 ps, 1.8%; branch 3 at q = (2/15, 2/15, 0), ×12, 31 cm⁻¹, 3.6 km/s, 3.6 ps, 1.8%; branch 3 at q = (1/5, 1/5, 1/15), ×24, 48 cm⁻¹, 3.3 km/s, 2.2 ps, 1.6%; branch 3 at q = (1/3, 1/5, 1/15), ×48, 60 cm⁻¹, 2.3 km/s, 2.3 ps, 1.6%; branch 3 at q = (4/15, 2/15, 2/15), ×24, 53 cm⁻¹, 3.2 km/s, 2.3 ps, 1.6%. The modes nearest Γ also stand for the longer waves that the mesh misses, so their shares, and those of the lowest frequencies, depend on the mesh. The four-phonon rates are sampled at random, so the lifetime and share of a mode that is scattered mostly that way can be far off.", "It would be 45% higher without four-phonon scattering, the same with one isotope of each element, and 3% lower by relaxation times, which treat every collision as resisting the flow. Tunnelling between modes gives 21% of it, or 0.15 W/(m K), which is left out of the shares of the heat above. Our own correction for the longest sound waves, which phono3py's mesh samples poorly, gives 5% of the conductivity. In grains of 100 nm, whose walls scatter every phonon, it is 0.65 W/(m K), or 94% as much. That includes 0.15 W/(m K) of tunnelling, which was calculated again with the walls' scattering added to the modes' widths. Of the heat in those grains, tunnelling aside, half is carried below 48 cm⁻¹ and nine tenths below 86, and the lowest three branches carry 79%. Tunnelling isn't calculated again for the mean values without four-phonon scattering and with one isotope of each element, but is held at 0.15 W/(m K).", "By the fitted force constants, the lowest optical mode at Γ is 78 cm⁻¹, with 100% of its kinetic energy on In; and the lowest mode of the waves that double the cell, at X, is 33 cm⁻¹, moving the atoms mostly across the wavevector, with 83% of its kinetic energy on In and 15% on Ca. Under 40 cm⁻¹ the fit can be off by tens of cm⁻¹, and can hide a weak instability. A mode can be low because its atoms are heavy, so these shares needn't show which atom is held most loosely.", "At 600 K its phonons are strongly damped. Heat then also shifts their frequencies, which is left out, and can change the value by a third or more.", "A separate calculation of its harmonic spectrum, by frozen waves, found no imaginary mode at its own wavevectors."]}, "run_times": {"this_property": ["Drawing of randomly displaced supercells: 1 s on 4 vCPUs (AMD EPYC).", "r²SCAN single point, 76 runs: from 9 s (16 atoms, 112 k-points) to 82 s (32 atoms, 56 k-points) on 16 vCPUs, summing to 46 min.", "phono3py and FourPhonon, phonon Boltzmann transport with three-phonon scattering and randomly sampled four-phonon processes, after a fit of force constants to given forces (4 atoms, 3,375 three-phonon q-points): 98 s on 16 vCPUs (Intel Xeon).", "Together these used 13 vCPU-hours."]}}